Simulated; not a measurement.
{"formula": "TiRhCu2", "space_group": "I4/mmm", "property": "relaxed structure and formation energy", "method": {"name": "r²SCAN", "program": "dft", "known_error": "On alloys and other crystals with few anions or none in our tests, it missed measured formation enthalpies by 0.05 eV per atom and volumes by 1.5% on average. Its competing phases and elements may have used any of our builds. Put on one zero, their energies agreed within 0.13 meV per atom in nine of ten, but about one magnetic run in fifty ended in another state."}, "notes": ["A learned potential took the relaxation's first steps, and DFT finished it. No distortion of lower symmetry was looked for, except any that an order of spins or orbitals brings, so the crystal may be unstable against one.", "The hull is built from a list of measured and predicted phases of these elements, in the same method. Most of those were relaxed by a learned potential and then loosely by DFT, which in a few left the potential's cell as it was.", "In our tests the cohesive energies of 22 transition metals missed by 0.4 eV per atom on average, and a compound carries its elements' errors in proportion.", "The states at the Fermi level are averaged over about 0.1 eV.", "The formation energy is relative to ω-Ti (lower in r²SCAN than its usual form), fcc Rh and fcc Cu.", "Our list of phases has no other structure of this formula, so none was compared."], "structure": {"cell": {"a": 3.57, "c": 8.142}, "sites": [["Ti", "2a", 0, 0, 0], ["Rh", "2b", 0, 0, 0.5], ["Cu", "4d", 0, 0.5, 0.25]], "relaxed_in": "r²SCAN", "before_relaxation": {"source": "a calculated one from the Alexandria database", "space_group": "I4/mmm", "cell": {"a": 3.615, "c": 8.205}, "sites": [["Ti", "2a", 0, 0, 0], ["Rh", "2b", 0, 0, 0.5], ["Cu", "4d", 0, 0.5, 0.25]]}}, "values": {"formation_energy_eV_per_atom": -0.415, "energy_above_hull_meV_per_atom": 0, "cohesive_energy_eV_per_atom": 4.89, "band_gap_eV": 0.0, "states_at_fermi_level_per_eV_per_atom": 0.43, "unenhanced_sommerfeld_coefficient_mJ_per_K2_per_mol_of_atoms": 1.01, "density_g_per_cm3": 8.89, "volume_Å3_per_atom": 12.97, "magnetic_order": "none", "dimensions_of_bonding": 3, "is_polar": false, "nearest_neighbours_Å": {"Cu–Cu": 2.52, "Ti–Rh": 2.52}, "neighbours": {"Ti": "4 Rh at 2.52 Å and 8 Cu at 2.71 Å [cuboctahedron]", "Rh": "4 Ti at 2.52 Å and 8 Cu at 2.71 Å [cuboctahedron]", "Cu": "4 Cu at 2.52 Å, 4 Ti at 2.71 Å and 4 Rh at 2.71 Å [cuboctahedron]"}, "shortest_distances_of_other_pairs_Å": {"Ti–Ti": 3.57, "Rh–Rh": 3.57}, "lowest_mixture_of_other_formulas": [{"formula": "TiRh", "space_group": "Cmcm", "share_of_atoms": 0.5, "formation_energy_eV_per_atom": -0.814, "structure_is_by_analogy": true}, {"formula": "Cu", "share_of_atoms": 0.5}], "energy_above_that_mixture_meV_per_atom": -8}, "notes_on_the_results": {"notes": ["The relaxed crystal is itself among the listed phases, one from Alexandria.", "No lower state came from starting with parallel or opposed spins."]}, "run_times": {"relaxation_and_ground_state": ["The learned potential PET-MAD, first guess at the structure, which DFT may not use (4 atoms): 7 s on 4 vCPUs (Intel Xeon).", "r²SCAN single point, 8 runs: from 4 s (4 atoms, 600 k-points, light settings) to 23 s (8 atoms, 300 k-points, spin-polarised, light settings) on 4 vCPUs, summing to 77 s.", "r²SCAN relaxation, 2 runs (4 atoms): 6 s (800 k-points, 6 steps) and 16 s (4,000 k-points, 5 steps) on 4 vCPUs (AMD EPYC).", "r²SCAN single point with band energies (4 atoms, 864 k-points, bands at 336 k-points): 8 s on 4 vCPUs (Intel Xeon 6975P-C).", "Together these used 7.6 vCPU-minutes."]}}